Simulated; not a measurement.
{"formula": "KCu2ICl2", "space_group": "P2_1/m", "property": "Bader charges", "method": {"name": "r²SCAN+rVV10, with Bader's analysis of the density", "program": "our DFT code", "known_error": "In our tests on over 100 crystals, our DFT code's and VASP's mean charges of an element differed by 0.01 e in the median, and by about 0.3 e at most, in perchlorates, where our DFT code's match a calculation with all the electrons."}, "notes": ["A Bader charge is not an oxidation state: in a salt it's usually smaller, and in an alloy it also counts how the atoms share the space.", "Our own script averages the atoms' charges, and gives any maximum of the density on a bond between two like atoms of a non-metal or metalloid to those atoms.", "The values leave out spin–orbit coupling.", "The remaining notes are on the crystal's structure and ground state.", "r²SCAN binds monovalent Cu in halides too weakly against divalent Cu and the metal, by 0.3 to 0.5 eV for each Cu atom in our tests against measurement. So it makes the real CuCl, CuBr and CuI unstable, and halides with less Cu too stable.", "r²SCAN+rVV10 puts Cu's and Ag's filled d levels too high, so such a compound's gap is typically 1 to 2 eV too narrow, and can close."], "structure": {"cell": {"a": 7.237, "b": 5.15, "c": 8.441, "beta": 111.22}, "sites": [["K", "2e", 0.1745, 0.25, 0.3723], ["Cu", "4f", 0.3899, 0.5008, 0.8448], ["I", "2e", 0.7325, 0.25, 0.9323], ["Cl", "2e", 0.1018, 0.25, 0.7094], ["Cl", "2e", 0.61, 0.25, 0.3898]], "relaxed_in": "r²SCAN+rVV10", "starting_structure": "a calculated one, made by putting other elements into a structure from the Materials Project or the Crystallography Open Database and relaxing it with the learned potential PET-OMat"}, "values": {"mean_charges_e": {"K": 0.86, "Cu": 0.45, "I": -0.36, "Cl": -0.71}, "mean_basin_volumes_Å3": {"K": 21.1, "Cu": 13.1, "I": 41.3, "Cl": 29.0}}, "ground_state": {"method": "r²SCAN+rVV10", "program": "our DFT code", "energy_above_hull_meV_per_atom": 4, "magnetic_order": "none"}, "run_times": {"this_property": ["Our DFT code, r²SCAN+rVV10 single point with Bader charges (12 atoms, 144 k-points): 23 s on 16 vCPUs (Intel Xeon)."]}}